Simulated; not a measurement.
{"formula": "CsGa3", "space_group": "I-4m2", "property": "Bader charges", "method": {"name": "r²SCAN, with Bader's analysis of the density", "program": "our DFT code", "known_error": "In our tests on over 100 crystals, our DFT code's and VASP's mean charges of an element differed by 0.01 e in the median, and by about 0.3 e at most, in perchlorates, where our DFT code's match a calculation with all the electrons."}, "notes": ["Sites are numbered by element in the order of the structure's list, and are given only where an element's atoms differ by 0.05 e or more.", "A Bader charge is not an oxidation state: in a salt it's usually smaller, and in an alloy it also counts how the atoms share the space.", "Our own script averages the atoms' charges, and gives any maximum of the density on a bond between two like atoms of a non-metal or metalloid to those atoms."], "caution": "The crystal's structure or ground state is in some doubt; see the notes after the results.", "values": {"mean_charges_e": {"Cs": 0.67, "Ga": -0.22}, "charges_of_unlike_sites_e": {"Ga1": -0.14, "Ga2": -0.21, "Ga3": -0.26}, "mean_basin_volumes_Å3": {"Cs": 33.4, "Ga": 23.6}}, "structure": {"cell": {"a": 6.396, "c": 15.265}, "sites": [["Cs", "2a", 0, 0, 0], ["Cs", "4f", 0, 0.5, 0.1274], ["Ga", "2b", 0, 0, 0.5], ["Ga", "8i", 0.2091, 0, 0.2253], ["Ga", "8i", 0.3077, 0, 0.389]], "relaxed_in": "r²SCAN", "starting_structure": "a calculated one from the Materials Project"}, "ground_state": {"method": "r²SCAN", "program": "our DFT code", "energy_above_hull_meV_per_atom": 0, "magnetic_order": "none"}, "notes_on_the_results": {"notes": ["The remaining notes are on the crystal's structure and ground state.", "In r²SCAN, a gap as narrow as this crystal's is often half the real one, or less."]}, "run_times": {"this_property": ["Our DFT code, r²SCAN single point with Bader charges (12 atoms, 147 k-points): 32 s on 4 vCPUs (AMD EPYC)."]}}